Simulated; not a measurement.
{"material": "amorphous Al₂O₃", "defect": "interstitial F", "method": "These results are calculated by density functional theory, in the hybrid HSE06 unless a key names another functional. The film is modelled by 6 periodic cells, with no surface, which were chosen from 8 for a low energy and a wide gap. First the learned potential PET-MAD-S 1.6 quenched them from the melt at about 60 K/ps, with springs to keep hot anions from pairing. r²SCAN then aged each by keeping whichever of over 100 local disturbances lowered it, and r²SCAN+rVV10 relaxed it to zero stress. Plain r²SCAN then relaxed its atoms once more. Each site is a random hollow of a cell. The film only relaxes about the defect, and isn't melted or annealed with it, so an impurity that was there during growth may be bonded otherwise. The search can move the defect by a bond or more, and to another place at each charge. Our plane-wave PAW DFT code relaxed each charge at fixed volume and spin, first in r²SCAN (500 eV) from distorted starts and from the neighbouring charges' structures, and then in HSE06 (450 eV) from the best of those, at the k-point (¼, ¼, ¼), with Γ too for the band edges. Spin–orbit coupling and zero-point motion are left out. Charged cells have Kumagai and Oba's correction, and vertical levels that of Gake et al., both in our own code, with the film's dielectric constants from perturbation theory in r²SCAN, at Γ in one to three of its cells.", "known_error": "In our tests, mostly on vacancies, H and main-group guests in oxides and nitrides, a site's thermodynamic level in HSE06 moved by 0.05 eV in VASP at the same structures (root mean square), by 0.2 in a cell four times as large, and by 0.2 with 60% more starts, which moved a mean of six sites by 0.1. Most hardly moved, and a few by 1 eV or more. Those starts moved HSE06's vertical levels by 0.4 eV, and formation energies in both HSE06 and r²SCAN by 0.2, apart from two sites in Si₃N₄. Where we compared them, HSE06's gaps of such cells lay from about 1.5 eV under measured ones (SiO₂ and AlN) to about 1 over (Nb₂O₅), so whether a level near an edge is in a real film's gap isn't settled.", "check_against_measurements": "In HSE06, eleven vertical levels in amorphous oxides were 0.9 eV from measured absorption, photoemission and detrapping energies (root mean square), which misses our bar of 0.6, though an absorption also has the attraction that these leave out. The error in a change was 1.2 eV, against 2.1 for predicting none. HSE06's thermodynamic levels in two silicate glasses failed against redox potentials in melts: under 80% of pairs were in order, and changes were worse than predicting none. A melt compensates each charge and these cells don't, and the errors follow the defect's charge, by about 1 eV for each unit.", "definitions": "A level is the Fermi level at which two relaxed charges are equal in energy, whatever barrier lies between them. A vertical level keeps the atoms of its first charge, and has no attraction between electron and hole. Each method's edges are its own highest filled and lowest empty levels of the same cell with nothing added. They can be tail states, and they and the film's own traps can lie on the miscoordinated atoms that a fast quench leaves. U is the level at which a charge gains an electron less that at which it loses one. It is given only at sites where every carrier is on or beside the defect, so its mean needn't be the difference of the mean levels. A carrier counts as spread if under about half of it lies in a sphere of 15 atoms' volume. So small a cell can't hold a shallow, hydrogen-like state. A state with no unpaired electron is spin-restricted. Each method has its own state of each charge, which is the lowest that it found, except that one with a spread carrier has to be 0.7 eV lower to count, and one with a carrier trapped elsewhere 0.5 eV. Charges that weren't tried can be lower, as the film itself can trap further carriers. A bond is any contact within 0.45 Å of the covalent radii's sum that no third atom bridges at over 80°. Formation energies have the Fermi level at the method's own valence edge, and exchange atoms with F₂ molecules. They leave out what the glass itself gained, where undoing the defect shows a gain. An atom's spin or share is that in its Voronoi cell.", "charges_tried": ["0", "−1"], "site": "3 of 6", "place_angstrom": [1.02, 6.59, 8.37], "the_host_cells_atoms_by_number_of_bonds_in_r2scan": {"Al": {"4": 24, "5": 19, "6": 1}, "O": {"2": 4, "3": 59, "4": 3}}, "structure_before_relaxing_made_from_the_r2scan_host": {"lattice_angstrom": [[10.36, -0.039, 0.271], [-0.034, 10.699, -0.003], [0.277, 0.0, 10.578]], "positions_angstrom": {"Al1": [6.64, 3.49, 2.89], "Al2": [4.87, 0.6, 7.61], "Al3": [2.27, 4.06, 1.76], "Al4": [3.29, 3.56, 9.6], "Al5": [0.26, 8.84, 6.88], "Al6": [3.86, 2.22, 3.16], "Al7": [3.17, 7.87, 3.93], "Al8": [5.97, -0.2, 2.23], "Al9": [10.06, 8.43, 10.14], "Al10": [8.07, 2.17, 9.55], "Al11": [4.71, -0.04, 4.65], "Al12": [8.14, 10.13, 8.16], "Al13": [0.46, 6.26, 5.13], "Al14": [3.46, 5.35, 4.43], "Al15": [5.37, 5.02, 0.51], "Al16": [1.55, 4.8, 7.58], "Al17": [7.13, 4.72, 5.48], "Al18": [10.1, 0.79, 10.67], "Al19": [1.89, 7.46, 0.78], "Al20": [8.29, 7.27, 4.02], "Al21": [7.85, 9.95, 4.78], "Al22": [5.95, 6.98, 3.01], "Al23": [2.87, 0.37, 9.79], "Al24": [0.23, 5.87, 2.11], "Al25": [1.54, 1.74, 7.71], "Al26": [4.91, 2.13, 0.48], "Al27": [2.73, 7.64, 8.69], "Al28": [7.89, 6.03, 0.9], "Al29": [6.01, 8.45, 6.64], "Al30": [8.56, 1.35, 2.71], "Al31": [9.77, 3.57, 4.16], "Al32": [2.48, 9.98, 6.29], "Al33": [5.62, 10.11, 9.77], "Al34": [0.95, 1.42, 2.79], "Al35": [4.57, 7.96, 0.97], "Al36": [2.71, 10.08, 2.18], "Al37": [9.54, 3.67, 7.27], "Al38": [4.51, 5.61, 7.4], "Al39": [10.14, 9.27, 2.44], "Al40": [4.81, 3.06, 5.75], "Al41": [7.15, 7.49, 9.43], "Al42": [9.93, 0.85, 5.75], "Al43": [10.46, 4.06, 10.46], "Al44": [6.22, 3.58, 8.28], "O45": [9.73, 6.1, 3.99], "O46": [8.01, 3.18, 8.09], "O47": [0.76, 10.31, 5.93], "O48": [9.71, 9.16, 8.56], "O49": [5.12, 10.07, 6.33], "O50": [7.03, 6.0, 4.34], "O51": [5.39, 2.39, 2.24], "O52": [5.5, 8.72, 2.36], "O53": [8.98, 8.91, 3.73], "O54": [2.1, 6.56, 4.51], "O55": [1.24, 0.91, 9.28], "O56": [1.8, 3.81, 10.6], "O57": [6.08, 3.57, 4.6], "O58": [1.96, 5.85, 1.54], "O59": [8.75, 4.0, 5.64], "O60": [3.99, 3.88, 0.65], "O61": [2.33, 10.07, 0.54], "O62": [8.89, 0.64, 4.27], "O63": [9.52, 5.29, 1.0], "O64": [4.83, 7.33, 7.3], "O65": [8.72, 0.54, 9.47], "O66": [9.81, 9.76, 0.74], "O67": [3.24, 9.4, 4.8], "O68": [7.5, 0.5, 1.72], "O69": [6.82, 5.84, 10.0], "O70": [4.52, 6.76, 4.11], "O71": [0.61, 4.18, 2.72], "O72": [6.48, 0.24, 8.48], "O73": [6.27, 4.9, 6.99], "O74": [6.35, -0.06, 4.04], "O75": [3.4, 4.04, 3.31], "O76": [10.36, 2.04, 7.15], "O77": [5.26, 6.37, 12.15], "O78": [8.5, 10.51, 6.46], "O79": [2.94, 0.8, 7.09], "O80": [3.82, 1.87, 9.85], "O81": [7.62, 7.09, 2.31], "O82": [2.41, 2.12, 2.14], "O83": [4.13, 1.72, 4.85], "O84": [1.13, 10.33, 2.92], "O85": [2.72, 6.01, 7.96], "O86": [10.08, 7.45, 6.29], "O87": [6.79, 4.61, 1.56], "O88": [3.88, 4.59, 5.97], "O89": [6.04, 8.53, 10.32], "O90": [5.19, 0.34, 0.63], "O91": [4.09, 0.24, 2.92], "O92": [7.08, 8.35, 5.21], "O93": [0.41, 2.14, 4.32], "O94": [2.04, 8.68, 7.39], "O95": [2.98, 8.29, 2.2], "O96": [10.09, 1.34, 1.84], "O97": [8.33, 3.04, 3.17], "O98": [6.45, 2.78, 9.97], "O99": [4.09, 10.17, 8.88], "O100": [7.21, 8.49, 7.98], "O101": [10.36, 4.52, 8.72], "O102": [8.67, 7.4, 10.3], "O103": [3.35, 7.56, -0.3], "O104": [0.7, 4.76, 6.04], "O105": [5.34, 2.32, 7.24], "O106": [2.33, 3.29, 8.04], "O107": [1.25, 7.65, 9.76], "O108": [4.68, 4.48, 8.83], "O109": [9.48, 2.62, 10.47], "O110": [10.73, 7.66, 2.03], "F111": [1.02, 6.59, 8.37]}}, "gap_in_hse06_ev": 5.53, "gap_in_r2scan_ev": 4.41, "levels": [{"charges": "0/−1", "above_valence_edge_in_hse06_ev": 1.06, "below_conduction_edge_in_hse06_ev": 4.46, "above_valence_edge_in_r2scan_ev": 0.27, "notes_on_hse06": ["Here the spin changes on the atoms beside the F, and hardly on the F itself."]}], "vertical_levels": [{"from_charge": "0", "to_charge": "−1", "above_valence_edge_in_hse06_ev": 3.01, "below_conduction_edge_in_hse06_ev": 2.51}], "states_in_hse06": [{"charge": "0", "unpaired_electrons": 1, "carriers": "on or beside the defect", "lowest_of_the_charges_tried_at_fermi_levels": "below 1.06 eV", "formation_energy_in_hse06_ev": -1.05, "formation_energy_in_r2scan_ev": -1.41, "bonds_of_the_added_F": "Al at 1.89, Al at 2.10 Å", "atoms_with_most_spin": [{"atom": "O94", "spin": 0.72, "from_the_added_atom_angstrom": 2.3, "bonds": "Al at 1.78, Al at 1.79 Å"}, {"atom": "O99", "spin": 0.2, "from_the_added_atom_angstrom": 4.5, "bonds": "Al at 1.78, Al at 1.79, Al at 1.84 Å"}], "other_minima": [{"uncorrected_energy_over_this_in_hse06_ev": -0.13, "unpaired_electrons": 1, "carriers": "some trapped elsewhere in the film"}], "unpaired_electrons_tried_in_either_method": [1], "starts": {"HSE06": 2, "r²SCAN": 22}, "largest_force_ev_per_angstrom": 0.017, "relaxed_positions_of_atoms_that_moved_over_0.15_angstrom": {"Al5": [-0.41, 8.91, 6.41], "Al20": [8.42, 7.26, 4.17], "Al22": [6.04, 7.1, 3.18], "Al27": [2.8, 7.52, 8.88], "Al31": [9.78, 3.74, 4.11], "Al32": [2.34, 9.9, 6.36], "O45": [9.81, 5.79, 3.97], "O48": [9.7, 9.02, 8.42], "O62": [8.78, 0.73, 4.39], "O71": [0.63, 4.01, 2.53], "O77": [5.34, 6.42, 12.3], "O78": [8.58, 10.2, 6.44], "O86": [9.43, 7.46, 5.74], "O92": [6.91, 8.39, 5.08], "O94": [2.62, 8.98, 7.88], "O103": [3.4, 7.5, -0.17], "O104": [0.64, 4.92, 6.13], "F111": [1.17, 7.87, 6.46]}}, {"charge": "−1", "unpaired_electrons": 0, "lowest_of_the_charges_tried_at_fermi_levels": "above 1.06 eV", "formation_energy_in_hse06_ev": 0.01, "formation_energy_in_r2scan_ev": -1.13, "correction_included_in_hse06_ev": 0.05, "bonds_of_the_added_F": "Al at 1.87, Al at 1.97 Å", "other_minima": [{"uncorrected_energy_over_this_in_hse06_ev": 0.09, "unpaired_electrons": 0}], "unpaired_electrons_tried_in_either_method": [0], "starts": {"HSE06": 2, "r²SCAN": 13}, "largest_force_ev_per_angstrom": 0.042, "relaxed_positions_of_atoms_that_moved_over_0.15_angstrom": {"Al2": [5.02, 0.65, 7.63], "Al5": [-0.36, 8.88, 6.39], "Al10": [8.04, 2.02, 9.49], "Al20": [8.39, 7.27, 4.17], "Al22": [6.01, 7.07, 3.13], "Al23": [2.86, 0.08, 9.44], "Al27": [2.69, 7.62, 8.87], "Al31": [9.77, 3.73, 4.11], "Al32": [2.36, 9.87, 6.54], "Al33": [5.81, 10.19, 9.83], "O45": [9.81, 5.76, 3.97], "O48": [9.7, 8.94, 8.4], "O49": [5.25, 10.15, 6.35], "O61": [2.43, 10.02, 0.4], "O62": [8.8, 0.73, 4.39], "O65": [8.85, 0.43, 9.47], "O67": [3.24, 9.36, 5.02], "O71": [0.63, 3.98, 2.53], "O72": [6.71, 0.38, 8.53], "O78": [8.64, 10.2, 6.44], "O86": [9.41, 7.45, 5.71], "O92": [6.94, 8.41, 5.11], "O94": [2.35, 9.17, 8.14], "O99": [4.41, 10.24, 8.87], "O104": [0.63, 4.93, 6.13], "O107": [1.22, 7.48, 9.9], "O110": [10.76, 7.62, 2.17], "F111": [1.14, 7.76, 6.41]}}]}